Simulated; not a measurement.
{"material": "Hf0.5Zr0.5O2 with Sn on 6.25% of the cation sites, as a (001) film at +2% biaxial strain", "series": ["Hf0.5Zr0.5O2 with 2 X on cation sites, in a cell of 32 formula units, as a (001) film at +2% strain: the element X changes", "Hf0.5Zr0.5O2 with 2 Sn on cation sites, in a cell of 32 formula units, as a (001) film: the strain changes", "Fluorite oxides with 2 Sn on cation sites, in a cell of 32 formula units, as a (001) film at +2% strain: the host changes"], "method": "Plane-wave PAW DFT in our DFT code, with static nuclei, in a neutral periodic cell of 32 formula units, Hf15Zr15Sn2O64. Structures were searched with the learned potential PET-MAD, which also proposed the steps, and relaxed on r²SCAN+rVV10's forces at the k-point (¼, ¼, ¼). Values in r²SCAN, PBEsol and LDA are each relaxed again in that functional, on its own lattice, and HSE06's are single points on the r²SCAN+rVV10 structures. Energies, gaps and charges are taken on four k-points that include Γ, after a search for lower electronic states, which also tries spin in the main method, and in the others if the gap is narrow. A gap is between the last filled and the first empty level there, a defect's included. The smooth cutoff is centred at 570 eV, or 510 eV in HSE06. The film is a bulk cell with no surfaces, whose plane is held at this strain from the same composition's stress-free polar phase (positive is tensile). It can stretch and shear out of that plane. The polar phase's long axis is a, its polar and spacer layers alternate along b, and its polar axis is c. Space groups are those of the pure oxides. Each phase was tested for a plateau by relaxing its atoms further, towards 0.001 eV/Å, and then its cell if they moved, and any fall of over 0.5 meV per formula unit was kept. The cations are in one fixed quasi-random arrangement. Coordinations are Hoppe's effective ones, with their weighted bond lengths. The search for the tetragonal phase leans against forms in which Hf and Zr lose their eighth bond, and of two searches for a sevenfold phase, one that keeps it whole is preferred to one that half collapses. Each rival phase is clamped to the same plane, in the lowest of the orientations that fit it best. The polar phase has the film's named orientation, and is listed again in its own lowest one, which is the fair match for its rivals. Lattices are in the first one's axes. The orientations that are tried follow the pure phase's shape and symmetry, so with dopants or vacancies an untried one can lie lower. The other methods keep the main one's orientations, which needn't be their lowest, as the functionals differ in how far they favour a denser one. A phase that wasn't found may last in an orientation that fits less well. Two cells' levels are lined up by the mean electrostatic potential at their O atoms. There is no vibrational, surface or interface energy.", "known_errors": ["The checks against measurements give mean differences, for r²SCAN+rVV10 unless another method is named. Our marks were set beforehand. A value's is in brackets, and changes between compositions or stresses have to be within 50% of their size, with 80% going the right way.", "The polar phase's lattice constants, against measured ones of HfO2 with Ce, Y or Zr and of ZrO2: 0.6% off on 16 values (mark 1%). This met our marks.", "The HSE06 gap, against a film of Hf0.5Zr0.5O2: 6% too high on 1 value (mark 10%). This met our marks.", "The tetragonal phase's energy over the monoclinic's at 0 K, against the heats of that change in hot HfO2 and ZrO2: 28% too high on 2 values (mark 30%); the change is 98% off. This missed our marks.", "Whether the dopants with which one lab found a high remanent polarisation (Y, La, Sr, Ba, Nd, Sm and Er) favour polar over monoclinic HfO2, at 6.25%, more than those with a low one (Al, Ga, In, Mg, Co and Ni): 42 of 42 pairs go the right way. This met our marks. The order within either group wasn't tested.", "Which way HfO2's phases move with more Y, Sr, Ba, Mg or Ce, against experiment: 5 of 6 go the right way. This met our marks. The wrong one is Mg's.", "Other dopants weren't checked, nor the effects of vacancies or strain.", "VASP's r²SCAN+rVV10 differs by 6% on 23 energies (of 36 meV per formula unit on average).", "In undoped crystals, on 33 energies (of 47 meV per formula unit on average), the differences from the RPA are 6% for r²SCAN+rVV10, 33% for r²SCAN, 13% for PBEsol, 35% for LDA and 50% for HSE06.", "A doped cell's stress-free phases are searched twice, the second time harder. So a lower form may remain.", "Another quasi-random arrangement of the dopants changed 84 energies between phases by 24% on average, and 28 meV per formula unit at most."], "energy_over_the_polar_phase_meV_per_formula_unit": {"monoclinic (P2₁/c)": {"r²SCAN+rVV10": -64.1, "r²SCAN": -79.5, "PBEsol": -80.1, "LDA": -70.4, "HSE06": -88.2, "methods_agree_on_the_sign": "yes"}, "antipolar orthorhombic (Pbca)": {"r²SCAN+rVV10": -16.4, "r²SCAN": -5.7, "PBEsol": -14.3, "LDA": -20.6, "HSE06": -0.7, "methods_agree_on_the_sign": "too close to tell"}, "best-oriented polar": {"r²SCAN+rVV10": -13.3, "r²SCAN": -13.5, "PBEsol": -12.0, "LDA": -11.7, "HSE06": -12.7, "methods_agree_on_the_sign": "yes"}}, "lowest_of_these": {"r²SCAN+rVV10": "monoclinic", "r²SCAN": "monoclinic", "PBEsol": "monoclinic", "LDA": "monoclinic", "HSE06": "monoclinic"}, "changes": {"from": "Hf0.5Zr0.5O2 with Sn on 6.25% of the cation sites, as a (001) film at 0% biaxial strain", "the monoclinic (P2₁/c) phase's energy over that of the polar phase in the film's named orientation, in meV per formula unit": {"r²SCAN+rVV10": -35.4, "r²SCAN": -38.3, "PBEsol": -35.6, "LDA": -36.4, "HSE06": -38.9, "methods_agree_on_the_sign": "yes"}, "the antipolar orthorhombic (Pbca) phase's energy over that of the polar phase in the film's named orientation, in meV per formula unit": {"r²SCAN+rVV10": -2.3, "r²SCAN": 2.8, "PBEsol": -2.9, "LDA": -6.2, "HSE06": 4.9, "methods_agree_on_the_sign": "no"}, "the best-oriented polar phase's energy over that of the polar phase in the film's named orientation, in meV per formula unit": {"r²SCAN+rVV10": -13.3, "r²SCAN": -13.5, "PBEsol": -12.0, "LDA": -11.7, "HSE06": -12.7, "methods_agree_on_the_sign": "yes"}, "the polar phase's gap, in eV": {"r²SCAN+rVV10": 0.0, "r²SCAN": 0.06, "PBEsol": -0.03, "LDA": -0.08, "HSE06": 0.0, "methods_agree_on_the_sign": "no"}, "the polar phase's last filled and first empty levels, in eV": {"HSE06": [-0.03, -0.03]}}, "phases": {"polar orthorhombic (Pca2₁)": {"search": "PET-MAD relaxed 17 starts, of which 17 kept this phase, and r²SCAN+rVV10 refined 1.", "r²SCAN+rVV10": {"a_b_c_A": [5.36, 5.137, 5.016], "angles_deg": [90.3, 90.0, 90.0], "volume_per_cation_site_A3": 34.53, "by_element": {"Sn": {"coordination": 5.9, "bond_A": 2.095, "bader_charge_e": 2.58}, "Hf": {"coordination": 6.5, "bond_A": 2.138, "bader_charge_e": 2.73}, "Zr": {"coordination": 6.6, "bond_A": 2.154, "bader_charge_e": 2.69}, "O": {"coordination": 3.3, "bond_A": 2.143, "bader_charge_e": -1.35}}, "mean_anion_shifts_from_fluorite_A": {"tetragonal_along_a": 0.389, "polar_along_c": 0.246, "antipolar_along_c": 0.266}, "mean_stress_in_the_plane_GPa": 7.6, "rms_shift_from_the_pure_phase_A": 0.09}, "r²SCAN": {"a_b_c_A": [5.381, 5.148, 5.035], "angles_deg": [90.3, 90.0, 90.0]}, "PBEsol": {"a_b_c_A": [5.353, 5.133, 5.007], "angles_deg": [90.3, 90.0, 90.0]}, "LDA": {"a_b_c_A": [5.305, 5.095, 4.957], "angles_deg": [90.2, 90.0, 90.0]}, "gap_eV": {"r²SCAN+rVV10": 4.31, "r²SCAN": 4.36, "PBEsol": 3.62, "LDA": 3.62, "HSE06": 5.42}}, "monoclinic (P2₁/c)": {"search": "PET-MAD relaxed 18 starts, of which 18 kept this phase, and r²SCAN+rVV10 refined 2.", "r²SCAN+rVV10": {"a_b_c_A": [5.36, 5.137, 5.13], "angles_deg": [90.0, 99.3, 90.0], "volume_per_cation_site_A3": 34.85, "by_element": {"Sn": {"coordination": 6.3, "bond_A": 2.1, "bader_charge_e": 2.6}, "Hf": {"coordination": 6.7, "bond_A": 2.125, "bader_charge_e": 2.72}, "Zr": {"coordination": 6.7, "bond_A": 2.137, "bader_charge_e": 2.69}, "O": {"coordination": 3.4, "bond_A": 2.132, "bader_charge_e": -1.35}}, "mean_stress_in_the_plane_GPa": 0.0}, "r²SCAN": {"a_b_c_A": [5.381, 5.148, 5.142], "angles_deg": [90.0, 99.3, 90.0]}, "PBEsol": {"a_b_c_A": [5.353, 5.133, 5.129], "angles_deg": [90.0, 99.6, 90.0]}, "LDA": {"a_b_c_A": [5.305, 5.095, 5.088], "angles_deg": [90.0, 99.7, 90.0]}, "gap_eV": {"r²SCAN+rVV10": 4.13, "r²SCAN": 4.16, "PBEsol": 3.49, "LDA": 3.5, "HSE06": 5.21}, "last_filled_and_first_empty_levels'_shifts_from_the_polar_phase_eV": {"HSE06": [0.07, -0.14]}}, "antipolar orthorhombic (Pbca)": {"search": "PET-MAD relaxed 18 starts, of which 18 kept this phase, and r²SCAN+rVV10 refined 1.", "r²SCAN+rVV10": {"a_b_c_A": [5.36, 5.137, 4.931], "volume_per_cation_site_A3": 33.94, "by_element": {"Sn": {"coordination": 6.8, "bond_A": 2.147, "bader_charge_e": 2.58}, "Hf": {"coordination": 6.8, "bond_A": 2.15, "bader_charge_e": 2.73}, "Zr": {"coordination": 6.8, "bond_A": 2.162, "bader_charge_e": 2.69}, "O": {"coordination": 3.4, "bond_A": 2.153, "bader_charge_e": -1.35}}, "mean_stress_in_the_plane_GPa": 7.9}, "r²SCAN": {"a_b_c_A": [5.381, 5.148, 4.943]}, "PBEsol": {"a_b_c_A": [5.353, 5.133, 4.926]}, "LDA": {"a_b_c_A": [5.305, 5.095, 4.886]}, "gap_eV": {"r²SCAN+rVV10": 4.25, "r²SCAN": 4.21, "PBEsol": 3.61, "LDA": 3.66, "HSE06": 5.35}, "last_filled_and_first_empty_levels'_shifts_from_the_polar_phase_eV": {"HSE06": [-0.11, -0.18]}}, "tetragonal (P4₂/nmc)": {"search": "PET-MAD relaxed 1 start, of which 0 kept this phase, and r²SCAN+rVV10 refined 1.", "not_found": "In r²SCAN+rVV10 it relaxed to a structure nearer to the monoclinic phase. It ended 0.06 Å rms from the pure monoclinic phase, with 0 atoms over 0.7 Å from its sites, and 9% of the way to the Pbcn phase. That end lies at -64.9 meV per formula unit from the polar phase."}, "non-polar orthorhombic (Pbcn)": {"search": "PET-MAD relaxed 2 starts, of which 0 kept this phase, and r²SCAN+rVV10 refined 1.", "not_found": "In r²SCAN+rVV10 it relaxed to a structure nearer to the polar phase. It ended 0.08 Å rms from the pure polar phase, with 0 atoms over 0.7 Å from its sites, and 13% of the way to the Pbcn phase. That end lies at -13.3 meV per formula unit from the polar phase."}, "best-oriented polar": {"search": "PET-MAD relaxed 18 starts, of which 18 kept this phase, and r²SCAN+rVV10 refined 2.", "r²SCAN+rVV10": {"a_b_c_A": [5.36, 5.137, 4.985], "angles_deg": [90.3, 90.0, 90.0], "volume_per_cation_site_A3": 34.32, "by_element": {"Sn": {"coordination": 6.0, "bond_A": 2.093, "bader_charge_e": 2.58}, "Hf": {"coordination": 6.5, "bond_A": 2.135, "bader_charge_e": 2.73}, "Zr": {"coordination": 6.6, "bond_A": 2.151, "bader_charge_e": 2.69}, "O": {"coordination": 3.3, "bond_A": 2.14, "bader_charge_e": -1.35}}, "mean_stress_in_the_plane_GPa": 5.4}, "r²SCAN": {"a_b_c_A": [5.381, 5.148, 5.001], "angles_deg": [90.3, 90.0, 90.0]}, "PBEsol": {"a_b_c_A": [5.353, 5.133, 4.978], "angles_deg": [90.3, 90.0, 90.0]}, "LDA": {"a_b_c_A": [5.305, 5.095, 4.933], "angles_deg": [90.2, 90.0, 90.0]}, "gap_eV": {"r²SCAN+rVV10": 4.36, "r²SCAN": 4.4, "PBEsol": 3.67, "LDA": 3.68, "HSE06": 5.47}, "last_filled_and_first_empty_levels'_shifts_from_the_polar_phase_eV": {"HSE06": [-0.02, 0.03]}}}, "r²SCAN+rVV10_structure_of_the_polar_phase": {"cell_A": [[10.72, 0.0, 0.0], [0.0, 10.274, 0.0], [-0.004, -0.05, 10.031]], "fractional_positions": {"Sn": "0.0247 0.0019 0.0076; 0.2263 0.5023 0.2594", "Hf": "0.0162 0.0083 0.4991; 0.9805 0.2407 0.7501; 0.0113 0.5059 0.5041; 0.9837 0.7414 0.2535; 0.2659 0.2408 0.5019; 0.2649 0.7412 0.4980; 0.4865 0.2467 0.2513; 0.4829 0.2447 0.7503; 0.5180 0.5095 0.9979; 0.5164 0.5058 0.4986; 0.4873 0.7424 0.2481; 0.7317 0.0093 0.7493; 0.7634 0.2440 0.9973; 0.7653 0.2413 0.4977; 0.7660 0.7462 0.0003", "Zr": "0.9854 0.2401 0.2485; 0.0158 0.5082 0.9982; 0.9850 0.7461 0.7500; 0.2390 0.0061 0.2524; 0.2337 0.0071 0.7498; 0.2651 0.2472 0.0017; 0.2333 0.5074 0.7468; 0.2686 0.7390 0.9999; 0.5129 0.0086 0.9993; 0.5148 0.0082 0.4980; 0.4845 0.7425 0.7465; 0.7351 0.0074 0.2458; 0.7365 0.5062 0.2492; 0.7355 0.5084 0.7491; 0.7637 0.7450 0.5003", "O": "0.1415 0.1375 0.1260; 0.1128 0.1417 0.3766; 0.1378 0.1433 0.6263; 0.1021 0.1365 0.8759; 0.0692 0.4039 0.1761; 0.1795 0.4056 0.4335; 0.0640 0.4079 0.6780; 0.1814 0.4069 0.9240; 0.1463 0.6353 0.1275; 0.1083 0.6385 0.3769; 0.1373 0.6426 0.6240; 0.1115 0.6427 0.8759; 0.0703 0.9023 0.1803; 0.1820 0.9065 0.4279; 0.0662 0.9096 0.6747; 0.1831 0.9059 0.9271; 0.3916 0.1155 0.1262; 0.3632 0.1096 0.3758; 0.3881 0.1098 0.6252; 0.3565 0.1137 0.8749; 0.3193 0.3483 0.1796; 0.4308 0.3425 0.4280; 0.3170 0.3421 0.6766; 0.4320 0.3458 0.9260; 0.4014 0.6201 0.1145; 0.3579 0.6074 0.3650; 0.3875 0.6095 0.6169; 0.3623 0.6079 0.8692; 0.3220 0.8459 0.1751; 0.4307 0.8406 0.4256; 0.3156 0.8419 0.6737; 0.4305 0.8462 0.9207; 0.6405 0.1430 0.1232; 0.6123 0.1432 0.3732; 0.6382 0.1430 0.6235; 0.6050 0.1412 0.8734; 0.5689 0.4080 0.1745; 0.6803 0.4057 0.4258; 0.5658 0.4085 0.6760; 0.6823 0.4082 0.9248; 0.6451 0.6410 0.1240; 0.6091 0.6399 0.3736; 0.6377 0.6402 0.6231; 0.6116 0.6439 0.8745; 0.5690 0.9069 0.1746; 0.6812 0.9084 0.4244; 0.5671 0.9078 0.6743; 0.6822 0.9093 0.9261; 0.8918 0.1061 0.1143; 0.8624 0.1091 0.3696; 0.8882 0.1093 0.6188; 0.8487 0.1221 0.8631; 0.8195 0.3404 0.1747; 0.9297 0.3437 0.4247; 0.8173 0.3444 0.6718; 0.9304 0.3461 0.9245; 0.8930 0.6102 0.1254; 0.8604 0.6096 0.3762; 0.8879 0.6106 0.6257; 0.8609 0.6145 0.8755; 0.8192 0.8412 0.1781; 0.9321 0.8438 0.4271; 0.8167 0.8449 0.6770; 0.9311 0.8490 0.9278"}}, "run_times": ["one phase's search with PET-MAD, and its r²SCAN+rVV10 relaxations in our DFT code, 10 runs (96 atoms): 169 to 606 s each on 8 vCPUs (AMD EPYC, Intel Xeon).", "tighter r²SCAN+rVV10 relaxations of the phases in our DFT code, 5 runs (96 atoms): 58 to 115 s each on 8 vCPUs (AMD EPYC 9755).", "one phase's r²SCAN+rVV10 relaxations in our DFT code as a clamped film, with starts and steps from PET-MAD, 6 runs (96 atoms): 168 to 496 s each on 8 vCPUs (AMD EPYC 9755, Intel Xeon).", "r²SCAN+rVV10 single points in our DFT code, with a search for lower electronic states and Bader charges (96 atoms): 2,533 s on 8 vCPUs (AMD EPYC 9755).", "the phases, bands and saddle relaxed again in r²SCAN, in our DFT code, with steps from PET-MAD (96 atoms): 7,377 s on 8 vCPUs (AMD EPYC 9755).", "tighter r²SCAN relaxations of the phases in our DFT code (96 atoms): 254 s on 8 vCPUs (AMD EPYC 9755).", "r²SCAN single points in our DFT code, with a search for lower electronic states (96 atoms): 999 s on 8 vCPUs (AMD EPYC 9755).", "the phases, bands and saddle relaxed again in PBEsol, in our DFT code, with steps from PET-MAD (96 atoms): 3,582 s on 8 vCPUs (AMD EPYC 9755).", "tighter PBEsol relaxations of the phases in our DFT code (96 atoms): 170 s on 8 vCPUs (AMD EPYC 9755).", "PBEsol single points in our DFT code, with a search for lower electronic states (96 atoms): 256 s on 8 vCPUs (AMD EPYC 9755).", "the phases, bands and saddle relaxed again in LDA, in our DFT code, with steps from PET-MAD (96 atoms): 2,905 s on 8 vCPUs (AMD EPYC 9755).", "tighter LDA relaxations of the phases in our DFT code (96 atoms): 147 s on 8 vCPUs (AMD EPYC 9755).", "LDA single points in our DFT code, with a search for lower electronic states (96 atoms): 208 s on 8 vCPUs (AMD EPYC 9755).", "HSE06 single points in our DFT code, with a search for lower electronic states, 2 runs (96 atoms): 68 to 124 s each on one H100."]}